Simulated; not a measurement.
{"material": "amorphous Ge₄₂Se₂₉Te₂₉", "nominal_atomic_percent": {"Ge": 42.0, "Se": 29.0, "Te": 29.0}, "how_its_cells_were_made": "A learned potential (a NEP) cooled 6 melts of about 100 atoms (starting temperature 1200 K) at 0.7 K/ps, under 0.3 GPa, and another, PET-MAD, annealed them. VASP, in r²SCAN+rVV10 without spin, then relaxed each glass's atoms and volume at 0 K. The melts were cooled under a load, which was chosen to bring six trial glasses near their measured densities. So fast a quench leaves more disorder than a real glass has, and the composition may really crystallise or unmix.", "cell": "Number 4 of 6. One cell's values scatter about the glass's.", "atoms_in_the_cell": {"Ge": 42, "Se": 29, "Te": 29}, "structure": {"method": "A learned potential's quench, last relaxed in r²SCAN+rVV10 by our DFT code.", "cubic_cell_side_angstrom": 14.419, "positions_angstrom": {"Ge": [[2.84, 1.77, 1.24], [10.31, 8.09, 13.6], [12.71, 2.17, 12.03], [3.16, 7.0, 12.2], [4.85, 4.57, 6.17], [8.79, 3.63, 7.95], [7.2, 7.02, 7.1], [3.64, 3.74, 13.2], [5.11, 5.34, 9.93], [0.72, 6.8, 9.34], [9.99, 0.47, 10.11], [8.4, 12.89, 10.24], [2.47, 11.57, 4.74], [1.62, 3.16, 4.0], [6.78, 1.85, 0.33], [0.74, 0.62, 0.35], [9.2, 2.05, 2.44], [13.02, 13.59, 9.01], [0.19, 4.69, 13.16], [1.38, 11.49, 1.27], [13.98, 8.43, 5.5], [12.83, 2.92, 1.78], [3.84, 11.42, 1.45], [9.12, 14.17, 3.31], [5.1, 10.85, 7.86], [1.59, 12.02, 8.06], [8.82, 10.02, 7.33], [13.83, 4.82, 6.25], [6.2, 2.01, 11.05], [12.63, 9.44, 2.09], [9.5, 7.64, 10.25], [6.71, 2.11, 8.56], [6.56, 8.93, 2.38], [6.28, 6.75, 13.84], [9.04, 10.31, 2.07], [2.37, 10.74, 11.21], [12.47, 3.25, 9.73], [4.89, 13.73, 12.54], [5.93, 9.13, 6.12], [11.32, 6.95, 8.32], [9.88, 13.57, 6.5], [10.24, 11.31, 13.12]], "Se": [[9.23, 2.03, 0.09], [0.75, 12.8, 13.78], [0.63, 2.06, 12.69], [2.84, 1.19, 3.62], [5.08, 7.63, 10.99], [7.96, 5.8, 9.16], [4.59, 11.83, 3.67], [1.13, 4.93, 7.81], [11.57, 9.42, 12.11], [9.8, 7.94, 6.58], [12.99, 0.6, 1.41], [3.18, 12.98, 6.54], [10.3, 11.73, 8.05], [5.18, 7.97, 4.21], [13.4, 8.3, 7.9], [11.05, 0.77, 7.88], [7.7, 10.62, 5.36], [4.7, 9.36, 0.7], [14.22, 2.61, 5.41], [13.89, 6.3, 4.39], [2.62, 4.95, 11.04], [11.58, 4.84, 7.05], [0.62, 3.91, 1.9], [8.5, 9.65, 14.04], [1.53, 8.68, 12.26], [12.28, 9.72, 4.47], [4.57, 6.42, 7.7], [3.95, 1.15, 11.31], [9.34, 6.34, 12.34]], "Te": [[7.37, 4.9, 5.47], [7.43, 0.03, 12.39], [7.52, 6.5, 1.7], [7.68, 0.18, 5.46], [11.34, 7.26, 1.43], [13.18, 5.61, 10.94], [9.72, 3.04, 10.64], [7.8, 12.67, 1.65], [11.79, 14.17, 11.96], [11.02, 3.53, 3.56], [4.36, 2.35, 7.4], [12.01, 4.01, 13.94], [2.1, 8.99, 5.09], [11.27, 13.18, 4.39], [6.71, 2.6, 2.99], [4.94, 11.28, 11.76], [7.2, 9.65, 9.33], [0.38, 1.18, 8.87], [6.6, 13.88, 8.52], [0.53, 12.66, 3.41], [13.79, 12.01, 6.83], [1.32, 13.34, 10.32], [0.51, 9.05, 1.07], [11.55, 11.61, 1.13], [3.17, 5.22, 4.27], [6.39, 4.0, 12.9], [3.61, 6.15, 0.22], [2.72, 9.7, 8.74], [4.54, 13.96, 0.74]]}}, "density": {"method": "The volume that VASP's r²SCAN+rVV10 gave after the learned potential's quench.", "known_error": "It was about 4% under the measured density in 32 chalcogenide glasses and films.", "g_per_cm3": 5.01}, "thermal_conductivity": {"method": "Calculated by the harmonic theory of Allen and Feldman, in r²SCAN+rVV10 without spin, by our plane-wave PAW DFT code. That relaxed the cell's atoms again at its volume, to 0.003 eV/Å, and found its force constants by perturbation theory, at 300 eV and Γ. They were interpolated to 4×4×4 wavevectors, with the long-ranged forces of the Born charges. A mode's diffusivity sums its couplings to the others by the heat flux, and we gave that sum's delta function a Gaussian's standard deviation of 0.36 meV, which is four spacings of the lower half of the modes. The modes have Bose–Einstein statistics, and the structure is frozen at every temperature. Anharmonicity, the long free paths of sound waves, any electrons' heat and a film's interfaces are left out.", "known_error": "It usually reads low, and it failed its check on changes. For about 35 chalcogenide glasses and films at room temperature, it gave a median of about 0.75 of the measured value, and 0.6 to 1.15 for eight in ten. Most bulk selenides read about 0.7, as did Ge₂Sb₂Te₅, the best-measured film, while one laboratory's films and two Te-rich glasses mostly read high. It followed the changes among bulk Ge–Ga–Se glasses, but among like tellurides it did worse than assuming none. Other temperatures are unchecked, and many such glasses soften or crystallise below 600 K.", "at_300_k_w_per_m_k": 0.158, "along_x_y_and_z_at_300_k_w_per_m_k": [0.157, 0.15, 0.167], "by_temperature_w_per_m_k": {"100 K": 0.145, "150 K": 0.153, "200 K": 0.156, "250 K": 0.157, "300 K": 0.158, "400 K": 0.159, "500 K": 0.16, "600 K": 0.16}}, "dielectric_response": {"method": "Perturbation theory in r²SCAN+rVV10 by our DFT code, on one shifted k-point, with the ions' part from the harmonic modes at Γ. One soft mode can dominate that part in a cell.", "known_error": "These weren't checked against measurements, and defect levels in a quenched cell's gap can inflate them. In 99 chalcogenide cells the electronic constant was a median 6% above that of a method in VASP, and the static one 9%. In this cell, the program warned that the k-points may be too few for this response.", "electronic_dielectric_constant": 13.5, "static_dielectric_constant": 26.0, "mean_born_charges_e": {"Ge": 2.28, "Se": -2.02, "Te": -1.28}}, "run_times": ["r²SCAN+rVV10 relaxation, perturbation theory with a field and Allen–Feldman sums in our DFT code (100 atoms): 1,138 s on 16 vCPUs (AMD EPYC)."]}